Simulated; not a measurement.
{"formula": "FeCo4Ni8", "space_group": "C2/m", "property": "plasma frequency and Fermi velocity", "method": {"name": "r²SCAN", "program": "The DFT code and BoltzTraP2 26.3.1", "known_error": "In our tests on 28 metals, its plasma frequencies missed the measured ones by 13% in the median and were mostly too high, most of all in the magnets Fe and FeSn, at 1.7 and 2.6 times the measured."}, "notes": ["These are the figures of the magnetic order that is given, and can change much with that order.", "The remaining notes are on the crystal's structure and ground state.", "r²SCAN puts the magnetic metals Cr, Fe and Co too low in energy beside many of their compounds, so one that has been made can seem unstable, most of all where that element is among its competing phases.", "r²SCAN can give a metal moments that are too large, or that the real one lacks, and can choose the wrong order."], "caution": "Some of these results are doubtful; see the notes after them.", "values": {"plasma_frequency_eV": null, "rms_fermi_velocity_1e5_m_per_s": null, "resistivity_times_mean_free_path_1e-16_ohm_m2": null, "spin_polarisation_of_current_percent": null}, "structure": {"cell": {"a": 7.854, "b": 3.466, "c": 10.232, "beta": 94.63}, "sites": [["Fe", "2a", 0, 0, 0], ["Co", "4i", 0.1571, 0, 0.5377], ["Co", "4i", 0.3857, 0, 0.845], ["Ni", "4i", 0.0814, 0, 0.769], ["Ni", "4i", 0.2276, 0, 0.3086], ["Ni", "4i", 0.3061, 0, 0.078], ["Ni", "4i", 0.4635, 0, 0.6151]], "relaxed_in": "r²SCAN", "starting_structure": "a calculated one from the Alexandria database"}, "ground_state": {"method": "r²SCAN", "program": "dft", "energy_above_hull_meV_per_atom": 35, "magnetic_order": "ferromagnetic"}, "notes_on_the_results": {"notes": ["The sums over the Fermi surface are at 300 K, without spin–orbit coupling. The plasma frequency is Drude's, unscreened. All electrons are taken to have one mean free path λ, which isn't calculated. Correlations that make electrons heavier are left out. The figures below failed a check, so they are only a guide, and aren't given as values.", "The plasma frequency is 6.04 eV normal to the bc plane, 5.79 along b and 5.72 along c, with a root mean square of 5.85. The root-mean-square velocity is 4.11 × 10⁵ m/s.", "The resistivity times λ is 8.24 × 10⁻¹⁶ Ω m² at 2° from the normal to the bc plane, 8.96 along b and 11.0 at 2° from c, with a harmonic mean of 9.26.", "The mean plasma frequency is 5.51 eV for the majority spin and 1.96 eV for the minority spin, which add in squares. In these sums the two spins have 0.14 and 0.69 states per eV and atom, with root-mean-square velocities of 9.51 and 1.51 × 10⁵ m/s. With one relaxation time, the current's spin polarisation is 78%, in favour of the majority spin.", "These figures fail our check of the slopes at some points, where the interpolated ones are about 9% too shallow."]}, "run_times": {"this_property": ["r²SCAN single point with band energies, 56 runs (13 atoms, 768 k-points, spin-polarised): from 32 s (bands at 287 k-points) to 2.6 min (bands at 160 k-points) on 16 vCPUs, summing to 62 min.", "BoltzTraP2, band interpolation and Boltzmann transport, 4 runs (13 atoms, 23 bands): from 43 s (426 irreducible k-points) to 2.4 min (3,120 irreducible k-points) on 4 vCPUs (AMD EPYC), summing to 4.8 min.", "BoltzTraP2, band interpolation and Boltzmann transport (13 atoms, 23 bands, 8,588 irreducible k-points): 4.4 min on 32 vCPUs (AMD EPYC).", "Together these used 19 vCPU-hours."]}}